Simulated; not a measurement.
{"formula": "Ba4ZrTi3O12", "space_group": "R-3m", "property": "band gap under pressure", "method": {"name": "r²SCAN, from cells of slightly less and more volume with the shape and atoms relaxed, at 0 K", "program": "dft", "known_error": "In our tests of r²SCAN on nine mostly stiff crystals without moments, the gap's dE/d ln V was on average 1.0 eV from the measured one and its dE/dP 7 meV per GPa, though a soft crystal's error per GPa can be many times that."}, "notes": ["The remaining notes are on the crystal's structure and ground state.", "The gap in r²SCAN is typically 20 to 30% too narrow, by our tests."], "caution": "Some of these results are doubtful; see the notes after them.", "values": {"gap_slope_with_pressure_meV_per_GPa": 2.8, "gap_slope_with_log_volume_eV": -0.39, "least_direct_gap_slope_with_log_volume_eV": -0.39, "hydrostatic_bulk_modulus_GPa": 137}, "structure": {"cell": {"a": 5.836, "c": 28.728}, "sites": [["Ba", "6c", 0, 0, 0.1321], ["Ba", "6c", 0, 0, 0.28], ["Zr", "3a", 0, 0, 0], ["Ti", "3b", 0, 0, 0.5], ["Ti", "6c", 0, 0, 0.4076], ["O", "18h", 0.1496, 0.8504, 0.4568], ["O", "18h", 0.1633, 0.8367, 0.6249]], "relaxed_in": "r²SCAN", "starting_structure": "a calculated one from the Open Quantum Materials Database"}, "ground_state": {"method": "r²SCAN", "program": "dft", "energy_above_hull_meV_per_atom": 25, "band_gap_eV": 2.55, "magnetic_order": "none"}, "notes_on_the_results": {"notes": ["With 2% less and more volume (steps of 0.02 in ln V), and the shape and atoms relaxed, the pressure changes by +2.86 and −2.63 GPa, which is a bulk modulus of 137 GPa. Each 1% of volume changes a by 0.36% and c by 0.28%.", "The r²SCAN gap changes by +7 meV when squeezed and by −9 meV when stretched, so dE/d ln V is −0.39 eV and dE/dP is 2.8 meV per GPa.", "The gap stays direct, so the least direct gap has nearly the same slope.", "A slope of under 1 eV in the volume is within the method's error, so even its sign is unsure."]}, "run_times": {"this_property": ["r²SCAN relaxation in a fixed cell, 5 runs (20 atoms, 196 k-points): from 9 s (1 step) to 19 s (6 steps) on 16 vCPUs, summing to 80 s.", "r²SCAN single point with band energies, 3 runs (20 atoms, 32 k-points, bands at 20 k-points): 9 to 13 s each on 4 vCPUs (AMD EPYC), summing to 35 s.", "Together these used 24 vCPU-minutes."]}}